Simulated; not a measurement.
{"formula": "Sc2Pd2Ga3", "space_group": "C2/m", "property": "relaxed structure and formation energy", "method": {"name": "r²SCAN", "program": "dft", "known_error": "On alloys and other crystals with few anions or none in our tests, it missed measured formation enthalpies by 0.05 eV per atom and volumes by 1.5% on average. Its competing phases and elements may have used any of our builds. Put on one zero, their energies agreed within 0.13 meV per atom in nine of ten, but about one magnetic run in fifty ended in another state."}, "notes": ["A learned potential took the relaxation's first steps, and DFT finished it. No distortion of lower symmetry was looked for, except any that an order of spins or orbitals brings, so the crystal may be unstable against one.", "The hull is built from a list of measured and predicted phases of these elements, in the same method. Most of those were relaxed by a learned potential and then loosely by DFT, which in a few left the potential's cell as it was.", "In our tests the cohesive energies of 22 transition metals missed by 0.4 eV per atom on average, and a compound carries its elements' errors in proportion.", "The states at the Fermi level are averaged over about 0.1 eV.", "A label such as Ga1 counts that element's sites, in the structure's order.", "The formation energy is relative to hcp Sc (ferromagnetic in r²SCAN, unlike the real metal; the moments lower that metal by about 40 meV per Sc atom), fcc Pd (ferromagnetic in r²SCAN, unlike the real metal; the moments lower that metal by about 10 meV per Pd atom) and α-Ga.", "Our list of phases has no other structure of this formula, so none was compared."], "values": {"formation_energy_eV_per_atom": -0.775, "energy_above_hull_meV_per_atom": 60, "cohesive_energy_eV_per_atom": 4.31, "band_gap_eV": 0.0, "states_at_fermi_level_per_eV_per_atom": 0.57, "unenhanced_sommerfeld_coefficient_mJ_per_K2_per_mol_of_atoms": 1.34, "density_g_per_cm3": 7.08, "volume_Å3_per_atom": 17.14, "magnetic_order": "none", "dimensions_of_bonding": 3, "is_polar": false, "nearest_neighbours_Å": {"Ga–Ga": 2.54, "Pd–Ga": 2.54, "Sc–Pd": 2.81}, "neighbours": {"Sc": "4 Pd (1 at 2.81, 1 at 2.87 and 2 at 2.91 Å), 8 Ga at 2.90 to 3.21 Å and 3 Sc (2 at 3.48 and 1 at 3.61 Å) [1 more Pd at 3.52 Å]", "Pd": "5 Ga (1 at 2.54, 2 at 2.59 and 2 at 2.63 Å), 4 Sc (1 at 2.81, 1 at 2.87 and 2 at 2.91 Å) and 1 Pd at 3.00 Å", "Ga1": "4 Pd at 2.59 Å, 2 Ga at 2.63 Å and 6 Sc (2 at 3.10 and 4 at 3.21 Å)", "Ga2": "2 Ga at 2.54 and 2.63 Å, 3 Pd (1 at 2.54 and 2 at 2.63 Å) and 5 Sc (2 at 2.90, 1 at 3.08 and 2 at 3.20 Å)"}, "lowest_mixture_of_other_formulas": [{"formula": "ScPdGa2", "space_group": "Cmcm", "share_of_atoms": 0.571, "formation_energy_eV_per_atom": -0.793, "structure_is_by_analogy": true}, {"formula": "ScPdGa", "space_group": "Pnma", "share_of_atoms": 0.429, "formation_energy_eV_per_atom": -0.892, "structure_is_from": "the Materials Project"}], "energy_above_that_mixture_meV_per_atom": 60}, "structure": {"cell": {"a": 9.628, "b": 4.229, "c": 6.381, "beta": 112.53}, "sites": [["Sc", "4i", 0.3477, 0, 0.2246], ["Pd", "4i", 0.3628, 0, 0.7846], ["Ga", "2a", 0, 0, 0], ["Ga", "4i", 0.1139, 0, 0.4462]], "relaxed_in": "r²SCAN", "before_relaxation": {"source": "a calculated one from the Alexandria database", "space_group": "C2/m", "cell": {"a": 9.622, "b": 4.276, "c": 6.429, "beta": 112.07}, "sites": [["Sc", "4i", 0.3475, 0, 0.2257], ["Pd", "4i", 0.3627, 0, 0.7872], ["Ga", "2a", 0, 0, 0], ["Ga", "4i", 0.1145, 0, 0.447]]}}, "notes_on_the_results": {"notes": ["No lower state came from starting with parallel or opposed spins."]}, "run_times": {"relaxation_and_ground_state": ["The learned potential PET-MAD, first guess at the structure, which DFT may not use (7 atoms): 18 s on 4 vCPUs (AMD EPYC).", "r²SCAN single point, 6 runs (7 atoms): from 9 s (288 k-points, light settings) to 30 s (288 k-points, spin-polarised, light settings) on 4 vCPUs (AMD EPYC), summing to 1.9 min.", "r²SCAN single point, 5 runs: from 10 s (7 atoms, 800 k-points) to 20 s (14 atoms, 144 k-points, spin-polarised, light settings) on 16 vCPUs (AMD EPYC), summing to 72 s.", "r²SCAN relaxation (7 atoms, 384 k-points, 6 steps): 11 s on 16 vCPUs (AMD EPYC).", "r²SCAN single point with band energies (7 atoms, 400 k-points, bands at 488 k-points): 13 s on 16 vCPUs (AMD EPYC).", "Together these used 34 vCPU-minutes."]}}